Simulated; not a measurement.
{"formula": "Nb5RhIr4", "space_group": "P4/mmm", "property": "Mössbauer parameters", "of": {"nucleus": "193Ir"}, "method": {"name": "r²SCAN", "program": "dft", "known_error": "These runs use's own PAW data, which differ from the ground state's."}, "notes": ["Spin–orbit coupling is left out, which can move the gradients at and beside Ir. In our tests it moved some heavy elements' by next to nothing, and Bi's in Bi₂Se₃ by over half."], "caution": "Some of these results are doubtful; see the notes after them.", "values": {"sites": {"Ir1": {"isomer_shift_mm_per_s": 1.11, "quadrupole_splitting_mm_per_s": 1.08, "Vzz_1e21_V_per_m2": 7.03, "asymmetry": 0, "Vzz_axis": "along c"}, "Ir2": {"isomer_shift_mm_per_s": 1.13, "quadrupole_splitting_mm_per_s": 0.79, "Vzz_1e21_V_per_m2": 5.13, "asymmetry": 0, "Vzz_axis": "along c"}}, "mean_isomer_shift_mm_per_s": 1.12}, "structure": {"cell": {"a": 2.86, "c": 19.309}, "sites": [["Nb", "1a", 0, 0, 0], ["Nb", "2g", 0, 0, 0.2004], ["Nb", "2g", 0, 0, 0.4002], ["Rh", "1d", 0.5, 0.5, 0.5], ["Ir", "2h", 0.5, 0.5, 0.1], ["Ir", "2h", 0.5, 0.5, 0.301]], "relaxed_in": "r²SCAN", "starting_structure": "a calculated one from the Alexandria database"}, "ground_state": {"method": "r²SCAN", "program": "dft", "energy_above_hull_meV_per_atom": 14, "magnetic_order": "none"}, "notes_on_the_results": {"notes": ["The parameters are for atoms at rest. Velocities are for the γ ray of 73 keV. The splitting has the sign of eQVzz, for the ground level's tabulated quadrupole moment Q of +751 mb (Stone, IAEA, INDC(NDS)-0833, 2021). A site's number counts its element's sites in the structure's order.", "At Ir2, a coarser mesh of k-points changes the quadrupole splitting by 0.06 mm/s.", "By Löwdin's projections in the DFT code, Ir1's d orbitals hold 7.91 electrons, and dxy + dx²−y² − (dxz + dyz)/2 − dz² is 0.00, with z along the axis of Vzz; Ir2's d orbitals hold 7.90 electrons, and dxy + dx²−y² − (dxz + dyz)/2 − dz² is +0.01, with z along the axis of Vzz. These counts move charge from anions to cations, so they compare only between sites with like neighbours, and to about 0.03 electron. A positive imbalance makes Vzz more positive, but uneven p orbitals, which aren't counted, often outweigh it.", "The isomer shift is against Ir metal, from the density at the nucleus by a straight line that is fitted to the measured shifts of 7 sites. So few sites make the known error itself unsure, and five of them are complex ions, which we calculated in salts of our own choice."]}, "run_times": {"this_property": ["r²SCAN single point with electric field gradients (10 atoms, 2,352 k-points): 35 s on 4 vCPUs (AMD EPYC).", "r²SCAN single point with electric field gradients on a coarser k-mesh as a check (10 atoms, 1,156 k-points): 72 s on 4 vCPUs (Intel Xeon).", "r²SCAN single point (10 atoms, 576 k-points): 24 s on 4 vCPUs (AMD EPYC).", "Together these used 8.7 vCPU-minutes."]}}